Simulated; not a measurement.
{"formula": "Li2B6O9F2", "space_group": "Cc", "property": "point defect", "of": {"defect": "Be on B's site", "site": ["B", "4a", 0.039, 0.3683, 0.6027]}, "method": {"name": "DD-RSH-CAM supercell at one k-point, with the atoms held where r²SCAN left them after a search in PBEsol, and corrected for its size", "program": "VASP 6.6.1, with our DFT code for the band gap and the permittivities, and pydefect 0.10.1 for the correction", "known_error": "Four deep acceptors' levels were 0.4 to 1.2 eV deeper than measured."}, "notes": ["Only the nearest neighbours are listed, so longer bonds may be left out.", "In our tests on nine oxides of Zn, Cd or main-group metals, DD-RSH-CAM's gap was always wider than the measured one, by 0.7 eV on average. So this gap may be too wide, and levels may lie nearer one edge or both than is given.", "The remaining notes are on the crystal's structure and ground state.", "The gap in r²SCAN is typically 20 to 30% too narrow, by our tests."], "structure": {"cell": {"a": 4.817, "b": 16.19, "c": 10.027, "beta": 91.91}, "sites": [["Li", "4a", 0, 0.036, 0], ["Li", "4a", 0.0807, 0.2545, 0.17], ["B", "4a", -0.007, 0.0951, 0.707], ["B", "4a", 0.039, 0.3683, 0.6027], ["B", "4a", 0.2295, 0.2573, 0.4608], ["B", "4a", 0.245, 0.4663, 0.765], ["B", "4a", 0.3429, 0.1634, 0.8754], ["B", "4a", 0.4835, 0.148, 0.3419], ["O", "4a", 0.0235, 0.269, 0.3651], ["O", "4a", 0.1549, 0.4178, 0.868], ["O", "4a", 0.1813, 0.153, 0.7664], ["O", "4a", 0.192, 0.4442, 0.6355], ["O", "4a", 0.2514, 0.3057, 0.5701], ["O", "4a", 0.342, 0.1174, 0.9892], ["O", "4a", 0.3822, 0.1636, 0.2157], ["O", "4a", 0.3951, 0.4656, 0.3027], ["O", "4a", 0.4248, 0.1974, 0.4483], ["F", "4a", 0.1241, 0.054, 0.6004], ["F", "4a", 0.2654, 0.3597, 0.1516]], "relaxed_in": "r²SCAN", "starting_structure": "a calculated one from the Materials Project"}, "values": {"host_band_gap_eV": 11.29, "stable_charges": [0, -1], "further_charges_may_be_stable": true, "transition_levels": [{"charges": "0/-1", "above_valence_band_eV": 3.77, "below_conduction_band_eV": 7.52}]}, "ground_state": {"method": "r²SCAN", "program": "our DFT code", "energy_above_hull_meV_per_atom": 0, "magnetic_order": "none"}, "notes_on_the_results": {"notes": ["Charges from +1 to −1 were calculated, in a supercell of 114 atoms whose images lie 10.9 Å apart. There, at one mean-value k-point, away from Γ, VASP relaxed eleven defect structures with PBEsol, and then, with r²SCAN, the best at each charge that the defect held. A relaxation stops, often at its first step in the second functional, once it is predicted to gain under 4 meV more in the first or 8 meV in the second, and that gain is counted. One that runs out of steps may have up to 50 meV left. The size correction (after Kumagai and Oba) uses a static permittivity of 4.5 to 4.9 by axis. Of three sites it is on the one that is lowest at a charge of −1, by 0.16 and 0.34 eV in PBEsol. Its other charges were started only there, and on another site its levels may differ. Of the six sites that B has, only three were calculated.", "VASP then ran DD-RSH-CAM on three of the defect's structures and on the perfect cell, with the atoms held. Those are the states that were stable in r²SCAN or might become so, and the hybrid hasn't tested any other charge. The valence-band top is the perfect cell's highest level, moved by r²SCAN's step from its k-point to the true top, and the gap of 11.3 eV is DD-RSH-CAM's by our DFT code. DD-RSH-CAM's share of exact exchange falls from 100% at short range to 44% at long range, which is the inverse of the crystal's electronic permittivity, and is half way between at 0.3 Å.", "As the Fermi level rises through the gap, the defect's charge goes from 0 to −1. (0/−1) lies 3.77 eV above the valence-band top and 7.52 eV below the conduction-band bottom. No positive state was found to be stable in the gap (but no starting structure put a second hole into the first one's distortion).", "Counting from the valence-band top, the study from r²SCAN's energies, in HSE06's gap of 8.1 eV, has (0/−1) at 3.09 eV. That puts (0/−1) 5.03 eV below HSE06's conduction-band bottom. That study's energy at a charge of 0 isn't plain r²SCAN's, whose self-interaction tends to spread a carrier. The trapped hole's energy is taken from its orbital, as calculated in the same structure without that carrier.", "At a charge of −1, it has 4 O at 1.60 to 1.64 Å, where B had 4 O at 1.47 Å. At a charge of 0, with one unpaired electron and 90% of the atoms' spin on two O, it has 4 O at 1.55 to 1.62 Å, where B had 4 O at 1.47 Å, and one Li atom has moved 0.7 Å away from the defect's site.", "With self-interaction taken out, the study in r²SCAN traps a hole 3.09 eV from the valence-band top, at a charge of 0. Methods can differ by half an eV or more on such a carrier, even on one structure."]}, "run_times": {"this_property": ["Our DFT code, r²SCAN DFPT permittivity and Born charges with their ground state (38 atoms, 30 k-points, further k-points of its own for the field's response): 23 s on 16 vCPUs (AMD EPYC).", "Our DFT code, RPA@r²SCAN dielectric matrix at one q-point with its ground state (38 atoms, 3 k-points, 1,630 empty bands, 150 eV screening cutoff): 2.2 min on 16 vCPUs (Intel Xeon).", "Our DFT code, DD-RSH-CAM single point (38 atoms, 20 k-points): 2.8 min on 16 vCPUs (Intel Xeon).", "Our DFT code, DD-RSH-CAM's screened stand-in single point with band energies (38 atoms, 20 k-points, bands at 1 k-point): 3.6 min on 16 vCPUs (Intel Xeon).", "Our DFT code, r²SCAN single point (38 atoms, 30 k-points): 26 s on 4 vCPUs (Intel Xeon).", "Our DFT code, HSE06 single point with band energies (38 atoms, 20 k-points, bands at 1 k-point): 94 s on 16 vCPUs (AMD EPYC).", "Our DFT code, r²SCAN single point with band energies (38 atoms, 48 k-points, bands at 4 k-points): 9 s on 16 vCPUs (AMD EPYC).", "Our DFT code, r²SCAN DFPT Γ-point phonons, permittivity and Born charges with their ground state (38 atoms, 30 k-points, further k-points of its own for the field's response): 99 s on 16 vCPUs (AMD EPYC).", "pydefect, finite-size charge corrections, 21 runs: 2 to 4 s each on 4 vCPUs, summing to 57 s.", "Its runs, timed or not, include those on the perfect crystal, and the semilocal search for the defect's structures."]}}